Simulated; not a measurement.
{"material": "amorphous Hf₁O₁.₇₁N₀.₁₉ on 4H-SiC", "family": "amorphous insulators on GaN and silicon carbide", "design": {"channel": "4H-SiC", "host": "Hf", "guest": null, "share": 0.2, "nitrogen": 0.1}, "what": "one periodic stack of amorphous Hf₁O₁.₇₁N₀.₁₉ and 4H-SiC(0001), with two interfaces", "formula": "Hf33C120H24N8O66Si120", "method": "Quenched from the melt with the learned potential PET-MAD, and partly relaxed in r²SCAN with the channel's inner planes held. The barriers use this stack's line-up, HSE06 edges for the channel, and dielectric-dependent PBE0 edges for the vibrating glass. The channel is two mirrored halves, whose backs are capped with hydrogen and face each other across a gap.", "check_against_measurements": {"summary": "Barriers for holes were compared with 18 photoemission values from three groups, mostly of simple oxides on GaN. A change of insulator within one group's values was 0.63 eV off, against 1.03 eV for predicting no change, but among the metal oxides alone it was hardly better than predicting no change. Barriers for electrons failed the same check (1.6 eV off, no better than no change), and oxynitrides, the interface's own dipole and the other properties are unchecked.", "properties": {"barrier for holes": {"bar": "missed, with an error in a change of 0.63 eV, where 0.5 was allowed and predicting no change gives 1.03", "least_change_taken_as_resolved": "0.65 eV"}}, "failed": {"barrier for electrons": "an error in a change of 1.63 eV, against a bar of 0.50 and 1.60 for predicting no change"}}, "known_limit": "Against 12 measured cases on GaN and SiC, ten of this method's conduction edges were within about 0.8 eV, as often high as low. MgO's was about 3 eV too low, and that of an oxide of Al and Ti 1.5 eV too high. So a change in the barrier for electrons between insulators was no better than predicting none.", "caveats": ["By our own rule, a cell is partly crystallised if its cations' strongest Bragg peak is over half a perfect crystal's. Glassy ones have 0.15 to 0.4 of it, and some lie between.", "The hybrid's gaps of these glasses can miss those of real films by about 2 eV either way. Silica's is 9.9 eV against a measured 8.9 (Afanas'ev and Stesmans, 2000), and MgO's barriers on GaN are 2.3 eV for holes and 0.1 for electrons, against a measured 1.2 and 2.8 (Supardan and colleagues, 2019)."], "against_photoemission": "This very pair wasn't compared. In the check's HfO₂ on 4H-SiC, the insulator's conduction edge over the channel's valence edge is 0.23 eV above one group's measured value, and the barrier for holes is 0.57 eV above one group's measured value. Nitrogen moves the valence edge, and this design may miss by another amount.", "quench_ps": 13.8, "partly_crystallised": false, "strongest_bragg_peak_of_the_cations": 0.365, "barriers_ev": {"electrons": 0.766, "holes": 1.393}, "r2scan_gap_at_one_k_point_ev": 2.607, "largest_force_left_ev_angstrom": 0.071, "structure_from_learned_potential": {"lattice_angstrom": [[9.228, 5.328, 0.0], [-9.228, 5.328, 0.0], [0.0, 0.0, 43.566]], "sites_fractional": [["Si", 0.0014, 0.5029, 0.6284], ["Si", 0.1646, 0.8342, 0.6292], ["Si", 0.9978, 0.0021, 0.6296], ["Si", 0.1662, 0.336, 0.6286], ["Si", 0.3331, 0.6688, 0.6295], ["Si", 0.3312, 0.1661, 0.6315], ["Si", 0.4969, 0.4993, 0.6279], ["Si", 0.6656, 0.8345, 0.6292], ["Si", 0.4992, 0.0027, 0.6296], ["Si", 0.6601, 0.3297, 0.6294], ["Si", 0.8322, 0.6681, 0.628], ["Si", 0.8313, 0.1666, 0.6277], ["C", 0.167, 0.6684, 0.6146], ["C", 0.3321, 0.0011, 0.6156], ["C", 0.1656, 0.1676, 0.6157], ["C", 0.3316, 0.5021, 0.6146], ["C", 0.4994, 0.8352, 0.6154], ["C", 0.4957, 0.3313, 0.6146], ["C", 0.6655, 0.6679, 0.6145], ["C", 0.832, 0.9997, 0.6146], ["C", 0.6642, 0.1664, 0.6142], ["C", 0.8315, 0.4995, 0.6152], ["C", 0.9984, 0.8357, 0.6148], ["C", 0.9997, 0.3352, 0.6144], ["Si", 0.1669, 0.667, 0.5712], ["Si", 0.3334, 0.0006, 0.5718], ["Si", 0.1668, 0.1667, 0.5717], ["Si", 0.3328, 0.5003, 0.5712], ["Si", 0.4999, 0.8338, 0.5716], ["Si", 0.4989, 0.3323, 0.5715], ["Si", 0.6667, 0.667, 0.5711], ["Si", 0.8331, 0.9997, 0.5712], ["Si", 0.6658, 0.1665, 0.5711], ["Si", 0.8328, 0.4997, 0.5714], ["Si", 0.9997, 0.834, 0.5713], ["Si", 0.0001, 0.3338, 0.571], ["C", 0.1667, 0.5, 0.5569], ["C", 0.3333, 0.8333, 0.5569], ["C", 0.1667, 1.0, 0.5569], ["C", 0.3333, 0.3333, 0.5569], ["C", 0.5, 0.6667, 0.5569], ["C", 0.5, 0.1667, 0.5569], ["C", 0.6667, 0.5, 0.5569], ["C", 0.8333, 0.8333, 0.5569], ["C", 0.6667, 1.0, 0.5569], ["C", 0.8333, 0.3333, 0.5569], ["C", 0.0, 0.6667, 0.5569], ["C", 0.0, 0.1667, 0.5569], ["Si", 0.1667, 0.5, 0.5134], ["Si", 0.3333, 0.8333, 0.5134], ["Si", 0.1667, 1.0, 0.5134], ["Si", 0.3333, 0.3333, 0.5134], ["Si", 0.5, 0.6667, 0.5134], ["Si", 0.5, 0.1667, 0.5134], ["Si", 0.6667, 0.5, 0.5134], ["Si", 0.8333, 0.8333, 0.5134], ["Si", 0.6667, 1.0, 0.5134], ["Si", 0.8333, 0.3333, 0.5134], ["Si", 0.0, 0.6667, 0.5134], ["Si", 0.0, 0.1667, 0.5134], ["C", 0.1667, 0.6667, 0.499], ["C", 0.3333, 0.0, 0.499], ["C", 0.1667, 0.1667, 0.499], ["C", 0.3333, 0.5, 0.499], ["C", 0.5, 0.8333, 0.499], ["C", 0.5, 0.3333, 0.499], ["C", 0.6667, 0.6667, 0.499], ["C", 0.8333, 0.0, 0.499], ["C", 0.6667, 0.1667, 0.499], ["C", 0.8333, 0.5, 0.499], ["C", 0.0, 0.8333, 0.499], ["C", 0.0, 0.3333, 0.499], ["Si", 0.1667, 0.6667, 0.4556], ["Si", 0.3333, 0.0, 0.4556], ["Si", 0.1667, 0.1667, 0.4556], ["Si", 0.3333, 0.5, 0.4556], ["Si", 0.5, 0.8333, 0.4556], ["Si", 0.5, 0.3333, 0.4556], ["Si", 0.6667, 0.6667, 0.4556], ["Si", 0.8333, 0.0, 0.4556], ["Si", 0.6667, 0.1667, 0.4556], ["Si", 0.8333, 0.5, 0.4556], ["Si", 0.0, 0.8333, 0.4556], ["Si", 0.0, 0.3333, 0.4556], ["C", 1.0, 0.5, 0.4413], ["C", 0.1667, 0.8333, 0.4413], ["C", 0.0, 0.0, 0.4413], ["C", 0.1667, 0.3333, 0.4413], ["C", 0.3333, 0.6667, 0.4413], ["C", 0.3333, 0.1667, 0.4413], ["C", 0.5, 0.5, 0.4413], ["C", 0.6667, 0.8333, 0.4413], ["C", 0.5, 1.0, 0.4413], ["C", 0.6667, 0.3333, 0.4413], ["C", 0.8333, 0.6667, 0.4413], ["C", 0.8333, 0.1667, 0.4413], ["Si", 1.0, 0.5, 0.3979], ["Si", 0.1667, 0.8333, 0.3979], ["Si", 0.0, 0.0, 0.3979], ["Si", 0.1667, 0.3333, 0.3979], ["Si", 0.3333, 0.6667, 0.3979], ["Si", 0.3333, 0.1667, 0.3979], ["Si", 0.5, 0.5, 0.3979], ["Si", 0.6667, 0.8333, 0.3979], ["Si", 0.5, 1.0, 0.3979], ["Si", 0.6667, 0.3333, 0.3979], ["Si", 0.8333, 0.6667, 0.3979], ["Si", 0.8333, 0.1667, 0.3979], ["C", 0.1667, 0.6667, 0.3834], ["C", 0.3333, 0.0, 0.3834], ["C", 0.1667, 0.1667, 0.3834], ["C", 0.3333, 0.5, 0.3834], ["C", 0.5, 0.8333, 0.3834], ["C", 0.5, 0.3333, 0.3834], ["C", 0.6667, 0.6667, 0.3834], ["C", 0.8333, 0.0, 0.3834], ["C", 0.6667, 0.1667, 0.3834], ["C", 0.8333, 0.5, 0.3834], ["C", 0.0, 0.8333, 0.3834], ["C", 0.0, 0.3333, 0.3834], ["H", 0.1667, 0.6667, 0.3588], ["H", 0.3333, 0.0, 0.3588], ["H", 0.1667, 0.1667, 0.3588], ["H", 0.3333, 0.5, 0.3588], ["H", 0.5, 0.8333, 0.3588], ["H", 0.5, 0.3333, 0.3588], ["H", 0.6667, 0.6667, 0.3588], ["H", 0.8333, 0.0, 0.3588], ["H", 0.6667, 0.1667, 0.3588], ["H", 0.8333, 0.5, 0.3588], ["H", 0.0, 0.8333, 0.3588], ["H", 0.0, 0.3333, 0.3588], ["Si", 0.0015, 0.505, 0.0002], ["Si", 0.1706, 0.838, 0.9993], ["Si", 0.0004, 0.0038, 0.9988], ["Si", 0.1645, 0.3341, 0.0012], ["Si", 0.3359, 0.6679, 0.9979], ["Si", 0.3314, 0.1661, 0.0009], ["Si", 0.4964, 0.4965, 1.0], ["Si", 0.6673, 0.8368, 0.9992], ["Si", 0.5011, 0.0016, 0.0002], ["Si", 0.6693, 0.3337, 0.9991], ["Si", 0.8299, 0.6654, 0.9977], ["Si", 0.8353, 0.1704, 0.9992], ["C", 0.1702, 0.6702, 0.0132], ["C", 0.3339, 0.001, 0.0148], ["C", 0.1652, 0.1675, 0.0148], ["C", 0.3337, 0.5017, 0.014], ["C", 0.4997, 0.8333, 0.0137], ["C", 0.5012, 0.3331, 0.0138], ["C", 0.6647, 0.6661, 0.0131], ["C", 0.8344, 0.0027, 0.0137], ["C", 0.6678, 0.1678, 0.0139], ["C", 0.8336, 0.5023, 0.0139], ["C", 0.9993, 0.8338, 0.0125], ["C", 0.9997, 0.3372, 0.0146], ["Si", 0.1677, 0.6675, 0.0574], ["Si", 0.3332, 0.9998, 0.0579], ["Si", 0.1659, 0.1664, 0.0579], ["Si", 0.3338, 0.5008, 0.0577], ["Si", 0.4997, 0.833, 0.0574], ["Si", 0.5005, 0.3335, 0.0576], ["Si", 0.6665, 0.6665, 0.0572], ["Si", 0.8336, 0.0006, 0.0574], ["Si", 0.667, 0.167, 0.0575], ["Si", 0.8333, 0.5005, 0.0575], ["Si", 0.9997, 0.8333, 0.057], ["Si", 0.9996, 0.334, 0.0579], ["C", 0.1667, 0.5, 0.0721], ["C", 0.3333, 0.8333, 0.0721], ["C", 0.1667, 1.0, 0.0721], ["C", 0.3333, 0.3333, 0.0721], ["C", 0.5, 0.6667, 0.0721], ["C", 0.5, 0.1667, 0.0721], ["C", 0.6667, 0.5, 0.0721], ["C", 0.8333, 0.8333, 0.0721], ["C", 0.6667, 1.0, 0.0721], ["C", 0.8333, 0.3333, 0.0721], ["C", 0.0, 0.6667, 0.0721], ["C", 0.0, 0.1667, 0.0721], ["Si", 0.1667, 0.5, 0.1156], ["Si", 0.3333, 0.8333, 0.1156], ["Si", 0.1667, 1.0, 0.1156], ["Si", 0.3333, 0.3333, 0.1156], ["Si", 0.5, 0.6667, 0.1156], ["Si", 0.5, 0.1667, 0.1156], ["Si", 0.6667, 0.5, 0.1156], ["Si", 0.8333, 0.8333, 0.1156], ["Si", 0.6667, 1.0, 0.1156], ["Si", 0.8333, 0.3333, 0.1156], ["Si", 0.0, 0.6667, 0.1156], ["Si", 0.0, 0.1667, 0.1156], ["C", 0.1667, 0.6667, 0.1301], ["C", 0.3333, 0.0, 0.1301], ["C", 0.1667, 0.1667, 0.1301], ["C", 0.3333, 0.5, 0.1301], ["C", 0.5, 0.8333, 0.1301], ["C", 0.5, 0.3333, 0.1301], ["C", 0.6667, 0.6667, 0.1301], ["C", 0.8333, 0.0, 0.1301], ["C", 0.6667, 0.1667, 0.1301], ["C", 0.8333, 0.5, 0.1301], ["C", 0.0, 0.8333, 0.1301], ["C", 0.0, 0.3333, 0.1301], ["Si", 0.1667, 0.6667, 0.1734], ["Si", 0.3333, 0.0, 0.1734], ["Si", 0.1667, 0.1667, 0.1734], ["Si", 0.3333, 0.5, 0.1734], ["Si", 0.5, 0.8333, 0.1734], ["Si", 0.5, 0.3333, 0.1734], ["Si", 0.6667, 0.6667, 0.1734], ["Si", 0.8333, 0.0, 0.1734], ["Si", 0.6667, 0.1667, 0.1734], ["Si", 0.8333, 0.5, 0.1734], ["Si", 0.0, 0.8333, 0.1734], ["Si", 0.0, 0.3333, 0.1734], ["C", 1.0, 0.5, 0.1877], ["C", 0.1667, 0.8333, 0.1877], ["C", 0.0, 0.0, 0.1877], ["C", 0.1667, 0.3333, 0.1877], ["C", 0.3333, 0.6667, 0.1877], ["C", 0.3333, 0.1667, 0.1877], ["C", 0.5, 0.5, 0.1877], ["C", 0.6667, 0.8333, 0.1877], ["C", 0.5, 1.0, 0.1877], ["C", 0.6667, 0.3333, 0.1877], ["C", 0.8333, 0.6667, 0.1877], ["C", 0.8333, 0.1667, 0.1877], ["Si", 1.0, 0.5, 0.2312], ["Si", 0.1667, 0.8333, 0.2312], ["Si", 0.0, 0.0, 0.2312], ["Si", 0.1667, 0.3333, 0.2312], ["Si", 0.3333, 0.6667, 0.2312], ["Si", 0.3333, 0.1667, 0.2312], ["Si", 0.5, 0.5, 0.2312], ["Si", 0.6667, 0.8333, 0.2312], ["Si", 0.5, 1.0, 0.2312], ["Si", 0.6667, 0.3333, 0.2312], ["Si", 0.8333, 0.6667, 0.2312], ["Si", 0.8333, 0.1667, 0.2312], ["C", 0.1667, 0.6667, 0.2457], ["C", 0.3333, 0.0, 0.2457], ["C", 0.1667, 0.1667, 0.2457], ["C", 0.3333, 0.5, 0.2457], ["C", 0.5, 0.8333, 0.2457], ["C", 0.5, 0.3333, 0.2457], ["C", 0.6667, 0.6667, 0.2457], ["C", 0.8333, 0.0, 0.2457], ["C", 0.6667, 0.1667, 0.2457], ["C", 0.8333, 0.5, 0.2457], ["C", 0.0, 0.8333, 0.2457], ["C", 0.0, 0.3333, 0.2457], ["H", 0.1667, 0.6667, 0.2702], ["H", 0.3333, 0.0, 0.2702], ["H", 0.1667, 0.1667, 0.2702], ["H", 0.3333, 0.5, 0.2702], ["H", 0.5, 0.8333, 0.2702], ["H", 0.5, 0.3333, 0.2702], ["H", 0.6667, 0.6667, 0.2702], ["H", 0.8333, 0.0, 0.2702], ["H", 0.6667, 0.1667, 0.2702], ["H", 0.8333, 0.5, 0.2702], ["H", 0.0, 0.8333, 0.2702], ["H", 0.0, 0.3333, 0.2702], ["O", 0.0048, 0.0086, 0.9607], ["O", 0.7764, 0.8927, 0.886], ["Hf", 0.4483, 0.7294, 0.8652], ["O", 0.9796, 0.0823, 0.7255], ["O", 0.3913, 0.6711, 0.7244], ["O", 0.8595, 0.8404, 0.8198], ["Hf", 0.9013, 0.6646, 0.813], ["O", 0.3394, 0.5517, 0.8904], ["Hf", 0.6384, 0.4713, 0.9328], ["O", 0.1692, 0.3423, 0.667], ["O", 0.96, 0.8216, 0.7201], ["O", 0.543, 0.6565, 0.8346], ["O", 0.4062, 0.3967, 0.7819], ["Hf", 0.009, 0.6965, 0.6981], ["O", 0.0591, 0.2521, 0.7782], ["O", 0.2037, 0.0616, 0.7992], ["O", 0.6498, 0.6592, 0.7184], ["O", 0.2798, 0.2827, 0.9119], ["N", 0.9964, 0.8652, 0.9103], ["N", 0.7538, 0.2117, 0.8407], ["O", 0.0018, 0.5182, 0.9618], ["O", 0.1368, 0.4204, 0.8394], ["O", 0.6792, 0.3433, 0.9614], ["Hf", 0.2251, 0.2101, 0.7709], ["Hf", 0.9702, 0.9252, 0.8662], ["O", 0.3944, 0.9076, 0.7908], ["N", 0.0931, 0.7252, 0.7859], ["N", 0.9048, 0.52, 0.9003], ["O", 0.4805, 0.4782, 0.9608], ["O", 0.5987, 0.9236, 0.8386], ["Hf", 0.1791, 0.0734, 0.9301], ["O", 0.0003, 0.3446, 0.717], ["O", 0.8308, 0.5039, 0.7156], ["Hf", 0.7534, 0.378, 0.8647], ["O", 0.5427, 0.3547, 0.7259], ["O", 0.4954, 0.9956, 0.963], ["O", 0.2827, 0.728, 0.8448], ["O", 0.9935, 0.0099, 0.6682], ["O", 0.148, 0.8219, 0.6661], ["Hf", 0.1962, 0.5054, 0.7014], ["O", 0.0078, 0.506, 0.667], ["O", 0.1715, 0.0969, 0.8713], ["O", 0.714, 0.531, 0.7855], ["O", 0.7361, 0.5541, 0.8455], ["Hf", 0.4731, 0.5566, 0.7464], ["O", 0.5168, 0.8945, 0.8966], ["Hf", 0.0911, 0.6349, 0.8669], ["Hf", 0.5409, 0.4684, 0.8231], ["Hf", 0.0633, 0.4381, 0.7992], ["O", 0.8308, 0.6686, 0.6666], ["Hf", 0.2673, 0.7519, 0.7601], ["O", 0.5679, 0.7155, 0.7746], ["O", 0.5006, 0.501, 0.665], ["O", 0.1632, 0.3404, 0.9639], ["Hf", 0.6498, 0.499, 0.6916], ["O", 0.6992, 0.9543, 0.7218], ["N", 0.8197, 0.6574, 0.9572], ["N", 0.3215, 0.1581, 0.6713], ["O", 0.3178, 0.156, 0.9639], ["Hf", 0.8602, 0.1607, 0.7499], ["O", 0.7583, 0.2209, 0.9008], ["O", 0.3607, 0.348, 0.8498], ["O", 0.9454, 0.5065, 0.8318], ["O", 0.6753, 0.8447, 0.9619], ["O", 0.397, 0.0327, 0.8454], ["Hf", 0.397, 0.1928, 0.8716], ["O", 0.9599, 0.1292, 0.8632], ["Hf", 0.4483, 0.1401, 0.7051], ["O", 0.1797, 0.8429, 0.9606], ["O", 0.0853, 0.3714, 0.9085], ["Hf", 0.1643, 0.3045, 0.8715], ["Hf", 0.3068, 0.4766, 0.9341], ["O", 0.4004, 0.9377, 0.723], ["Hf", 0.2285, 0.8998, 0.8168], ["N", 0.0546, 0.7909, 0.8484], ["Hf", 0.5084, 0.8584, 0.6986], ["Hf", 0.7094, 0.3745, 0.7578], ["Hf", 0.0052, 0.6919, 0.932], ["Hf", 0.3767, 0.8923, 0.9277], ["O", 0.8322, 0.1719, 0.6648], ["O", 0.8773, 0.3505, 0.7726], ["O", 0.3384, 0.0427, 0.9094], ["Hf", 0.7861, 0.8149, 0.9293], ["O", 0.1934, 0.7273, 0.9073], ["O", 0.5, 0.0044, 0.668], ["O", 0.667, 0.8401, 0.6673], ["O", 0.2761, 0.3846, 0.7229], ["O", 0.3362, 0.6712, 0.6677], ["Hf", 0.9117, 0.3455, 0.9308], ["Hf", 0.5732, 0.1029, 0.8151], ["O", 0.2405, 0.5634, 0.7752], ["O", 0.58, 0.3382, 0.8954], ["Hf", 0.7478, 0.0699, 0.8725], ["O", 0.7023, 0.207, 0.7258], ["N", 0.6527, 0.3241, 0.6687], ["Hf", 0.6829, 0.8479, 0.8066], ["O", 0.6327, 0.6319, 0.9116], ["O", 0.3382, 0.66, 0.9591], ["O", 0.5578, 0.2895, 0.8364], ["O", 0.2708, 0.133, 0.7313], ["Hf", 0.1681, 0.182, 0.6967], ["O", 0.562, 0.2062, 0.7784], ["Hf", 0.8307, 0.887, 0.703], ["O", 0.7367, 0.0359, 0.7845], ["O", 0.1441, 0.6521, 0.7205], ["O", 0.8468, 0.1894, 0.962], ["Hf", 0.8306, 0.3232, 0.6909]]}, "structure_after_r2scan": {"lattice_angstrom": [[9.228, 5.328, 0.0], [-9.228, 5.328, 0.0], [0.0, 0.0, 43.566]], "sites_fractional": [["Si", 0.0015, 0.5006, 0.6285], ["Si", 0.165, 0.832, 0.6295], ["Si", 0.9979, 0.9998, 0.6296], ["Si", 0.1661, 0.3334, 0.6291], ["Si", 0.333, 0.6663, 0.6301], ["Si", 0.3318, 0.164, 0.6317], ["Si", 0.4972, 0.4975, 0.6282], ["Si", 0.6656, 0.8324, 0.6294], ["Si", 0.4993, 0.9998, 0.6301], ["Si", 0.6602, 0.3273, 0.6295], ["Si", 0.833, 0.6667, 0.6281], ["Si", 0.8313, 0.164, 0.6279], ["C", 0.1673, 0.6665, 0.6149], ["C", 0.3325, 0.9989, 0.6158], ["C", 0.1657, 0.1658, 0.6159], ["C", 0.3316, 0.5, 0.6149], ["C", 0.499, 0.8327, 0.6157], ["C", 0.4961, 0.33, 0.6147], ["C", 0.6658, 0.6661, 0.6147], ["C", 0.832, 0.9977, 0.6147], ["C", 0.6643, 0.164, 0.6144], ["C", 0.8319, 0.498, 0.6153], ["C", 0.9992, 0.834, 0.6149], ["C", 0.9998, 0.333, 0.6146], ["Si", 0.1671, 0.6666, 0.5714], ["Si", 0.3334, 0.0002, 0.5719], ["Si", 0.1668, 0.1665, 0.5718], ["Si", 0.3328, 0.5, 0.5714], ["Si", 0.4997, 0.8333, 0.5717], ["Si", 0.4988, 0.3319, 0.5715], ["Si", 0.6666, 0.6668, 0.5713], ["Si", 0.833, 0.9992, 0.5713], ["Si", 0.6656, 0.1659, 0.5713], ["Si", 0.8328, 0.4993, 0.5715], ["Si", 0.9998, 0.8337, 0.5714], ["Si", 0.0002, 0.3335, 0.5712], ["C", 0.1667, 0.5, 0.5569], ["C", 0.3333, 0.8333, 0.5569], ["C", 0.1667, 1.0, 0.5569], ["C", 0.3333, 0.3333, 0.5569], ["C", 0.5, 0.6667, 0.5569], ["C", 0.5, 0.1667, 0.5569], ["C", 0.6667, 0.5, 0.5569], ["C", 0.8333, 0.8333, 0.5569], ["C", 0.6667, 1.0, 0.5569], ["C", 0.8333, 0.3333, 0.5569], ["C", 0.0, 0.6667, 0.5569], ["C", 0.0, 0.1667, 0.5569], ["Si", 0.1667, 0.5, 0.5134], ["Si", 0.3333, 0.8333, 0.5134], ["Si", 0.1667, 1.0, 0.5134], ["Si", 0.3333, 0.3333, 0.5134], ["Si", 0.5, 0.6667, 0.5134], ["Si", 0.5, 0.1667, 0.5134], ["Si", 0.6667, 0.5, 0.5134], ["Si", 0.8333, 0.8333, 0.5134], ["Si", 0.6667, 1.0, 0.5134], ["Si", 0.8333, 0.3333, 0.5134], ["Si", 0.0, 0.6667, 0.5134], ["Si", 0.0, 0.1667, 0.5134], ["C", 0.1667, 0.6667, 0.499], ["C", 0.3333, 0.0, 0.499], ["C", 0.1667, 0.1667, 0.499], ["C", 0.3333, 0.5, 0.499], ["C", 0.5, 0.8333, 0.499], ["C", 0.5, 0.3333, 0.499], ["C", 0.6667, 0.6667, 0.499], ["C", 0.8333, 0.0, 0.499], ["C", 0.6667, 0.1667, 0.499], ["C", 0.8333, 0.5, 0.499], ["C", 0.0, 0.8333, 0.499], ["C", 0.0, 0.3333, 0.499], ["Si", 0.1667, 0.6667, 0.4556], ["Si", 0.3333, 0.0, 0.4556], ["Si", 0.1667, 0.1667, 0.4556], ["Si", 0.3333, 0.5, 0.4556], ["Si", 0.5, 0.8333, 0.4556], ["Si", 0.5, 0.3333, 0.4556], ["Si", 0.6667, 0.6667, 0.4556], ["Si", 0.8333, 0.0, 0.4556], ["Si", 0.6667, 0.1667, 0.4556], ["Si", 0.8333, 0.5, 0.4556], ["Si", 0.0, 0.8333, 0.4556], ["Si", 0.0, 0.3333, 0.4556], ["C", 1.0, 0.5, 0.4413], ["C", 0.1667, 0.8333, 0.4413], ["C", 0.0, 0.0, 0.4413], ["C", 0.1667, 0.3333, 0.4413], ["C", 0.3333, 0.6667, 0.4413], ["C", 0.3333, 0.1667, 0.4413], ["C", 0.5, 0.5, 0.4413], ["C", 0.6667, 0.8333, 0.4413], ["C", 0.5, 1.0, 0.4413], ["C", 0.6667, 0.3333, 0.4413], ["C", 0.8333, 0.6667, 0.4413], ["C", 0.8333, 0.1667, 0.4413], ["Si", 1.0, 0.5, 0.3979], ["Si", 0.1667, 0.8333, 0.3979], ["Si", 0.0, 0.0, 0.3979], ["Si", 0.1667, 0.3333, 0.3979], ["Si", 0.3333, 0.6667, 0.3979], ["Si", 0.3333, 0.1667, 0.3979], ["Si", 0.5, 0.5, 0.3979], ["Si", 0.6667, 0.8333, 0.3979], ["Si", 0.5, 1.0, 0.3979], ["Si", 0.6667, 0.3333, 0.3979], ["Si", 0.8333, 0.6667, 0.3979], ["Si", 0.8333, 0.1667, 0.3979], ["C", 0.1667, 0.6667, 0.3834], ["C", 0.3333, 0.0, 0.3834], ["C", 0.1667, 0.1667, 0.3834], ["C", 0.3333, 0.5, 0.3834], ["C", 0.5, 0.8333, 0.3834], ["C", 0.5, 0.3333, 0.3834], ["C", 0.6667, 0.6667, 0.3834], ["C", 0.8333, 0.0, 0.3834], ["C", 0.6667, 0.1667, 0.3834], ["C", 0.8333, 0.5, 0.3834], ["C", 0.0, 0.8333, 0.3834], ["C", 0.0, 0.3333, 0.3834], ["H", 0.1667, 0.6667, 0.3588], ["H", 0.3333, 0.0, 0.3588], ["H", 0.1667, 0.1667, 0.3588], ["H", 0.3333, 0.5, 0.3588], ["H", 0.5, 0.8333, 0.3588], ["H", 0.5, 0.3333, 0.3588], ["H", 0.6667, 0.6667, 0.3588], ["H", 0.8333, 0.0, 0.3588], ["H", 0.6667, 0.1667, 0.3588], ["H", 0.8333, 0.5, 0.3588], ["H", 0.0, 0.8333, 0.3588], ["H", 0.0, 0.3333, 0.3588], ["Si", 0.0012, 0.5029, 0.0001], ["Si", 0.1708, 0.8369, 0.9992], ["Si", 0.0015, 0.003, 0.9986], ["Si", 0.1652, 0.3338, 0.0016], ["Si", 0.3368, 0.6678, 0.9984], ["Si", 0.3322, 0.1654, 0.001], ["Si", 0.4976, 0.4962, 0.0004], ["Si", 0.6688, 0.8361, 0.9994], ["Si", 0.5013, 0.0005, 0.0004], ["Si", 0.6688, 0.3327, 0.9996], ["Si", 0.8311, 0.6641, 0.9975], ["Si", 0.8353, 0.1695, 0.9996], ["C", 0.17, 0.6691, 0.0131], ["C", 0.3343, 0.0001, 0.0148], ["C", 0.1659, 0.167, 0.0148], ["C", 0.3346, 0.5014, 0.0143], ["C", 0.5011, 0.833, 0.0139], ["C", 0.5012, 0.3325, 0.0142], ["C", 0.6659, 0.6656, 0.0131], ["C", 0.8355, 0.0022, 0.0137], ["C", 0.6677, 0.1669, 0.0142], ["C", 0.8341, 0.5012, 0.014], ["C", 0.0001, 0.8332, 0.0124], ["C", 0.0001, 0.3363, 0.0149], ["Si", 0.1675, 0.6672, 0.0572], ["Si", 0.3331, 0.9996, 0.0578], ["Si", 0.1659, 0.1662, 0.0578], ["Si", 0.3339, 0.5008, 0.0578], ["Si", 0.5, 0.8328, 0.0574], ["Si", 0.5004, 0.3331, 0.0577], ["Si", 0.6667, 0.6663, 0.0571], ["Si", 0.8339, 0.0006, 0.0573], ["Si", 0.6668, 0.1667, 0.0575], ["Si", 0.8334, 0.5004, 0.0574], ["Si", 0.9997, 0.833, 0.0568], ["Si", 0.9996, 0.3338, 0.0579], ["C", 0.1667, 0.5, 0.0721], ["C", 0.3333, 0.8333, 0.0721], ["C", 0.1667, 1.0, 0.0721], ["C", 0.3333, 0.3333, 0.0721], ["C", 0.5, 0.6667, 0.0721], ["C", 0.5, 0.1667, 0.0721], ["C", 0.6667, 0.5, 0.0721], ["C", 0.8333, 0.8333, 0.0721], ["C", 0.6667, 1.0, 0.0721], ["C", 0.8333, 0.3333, 0.0721], ["C", 0.0, 0.6667, 0.0721], ["C", 0.0, 0.1667, 0.0721], ["Si", 0.1667, 0.5, 0.1156], ["Si", 0.3333, 0.8333, 0.1156], ["Si", 0.1667, 1.0, 0.1156], ["Si", 0.3333, 0.3333, 0.1156], ["Si", 0.5, 0.6667, 0.1156], ["Si", 0.5, 0.1667, 0.1156], ["Si", 0.6667, 0.5, 0.1156], ["Si", 0.8333, 0.8333, 0.1156], ["Si", 0.6667, 1.0, 0.1156], ["Si", 0.8333, 0.3333, 0.1156], ["Si", 0.0, 0.6667, 0.1156], ["Si", 0.0, 0.1667, 0.1156], ["C", 0.1667, 0.6667, 0.1301], ["C", 0.3333, 0.0, 0.1301], ["C", 0.1667, 0.1667, 0.1301], ["C", 0.3333, 0.5, 0.1301], ["C", 0.5, 0.8333, 0.1301], ["C", 0.5, 0.3333, 0.1301], ["C", 0.6667, 0.6667, 0.1301], ["C", 0.8333, 0.0, 0.1301], ["C", 0.6667, 0.1667, 0.1301], ["C", 0.8333, 0.5, 0.1301], ["C", 0.0, 0.8333, 0.1301], ["C", 0.0, 0.3333, 0.1301], ["Si", 0.1667, 0.6667, 0.1734], ["Si", 0.3333, 0.0, 0.1734], ["Si", 0.1667, 0.1667, 0.1734], ["Si", 0.3333, 0.5, 0.1734], ["Si", 0.5, 0.8333, 0.1734], ["Si", 0.5, 0.3333, 0.1734], ["Si", 0.6667, 0.6667, 0.1734], ["Si", 0.8333, 0.0, 0.1734], ["Si", 0.6667, 0.1667, 0.1734], ["Si", 0.8333, 0.5, 0.1734], ["Si", 0.0, 0.8333, 0.1734], ["Si", 0.0, 0.3333, 0.1734], ["C", 1.0, 0.5, 0.1877], ["C", 0.1667, 0.8333, 0.1877], ["C", 0.0, 0.0, 0.1877], ["C", 0.1667, 0.3333, 0.1877], ["C", 0.3333, 0.6667, 0.1877], ["C", 0.3333, 0.1667, 0.1877], ["C", 0.5, 0.5, 0.1877], ["C", 0.6667, 0.8333, 0.1877], ["C", 0.5, 1.0, 0.1877], ["C", 0.6667, 0.3333, 0.1877], ["C", 0.8333, 0.6667, 0.1877], ["C", 0.8333, 0.1667, 0.1877], ["Si", 1.0, 0.5, 0.2312], ["Si", 0.1667, 0.8333, 0.2312], ["Si", 0.0, 0.0, 0.2312], ["Si", 0.1667, 0.3333, 0.2312], ["Si", 0.3333, 0.6667, 0.2312], ["Si", 0.3333, 0.1667, 0.2312], ["Si", 0.5, 0.5, 0.2312], ["Si", 0.6667, 0.8333, 0.2312], ["Si", 0.5, 1.0, 0.2312], ["Si", 0.6667, 0.3333, 0.2312], ["Si", 0.8333, 0.6667, 0.2312], ["Si", 0.8333, 0.1667, 0.2312], ["C", 0.1667, 0.6667, 0.2457], ["C", 0.3333, 0.0, 0.2457], ["C", 0.1667, 0.1667, 0.2457], ["C", 0.3333, 0.5, 0.2457], ["C", 0.5, 0.8333, 0.2457], ["C", 0.5, 0.3333, 0.2457], ["C", 0.6667, 0.6667, 0.2457], ["C", 0.8333, 0.0, 0.2457], ["C", 0.6667, 0.1667, 0.2457], ["C", 0.8333, 0.5, 0.2457], ["C", 0.0, 0.8333, 0.2457], ["C", 0.0, 0.3333, 0.2457], ["H", 0.1667, 0.6667, 0.2702], ["H", 0.3333, 0.0, 0.2702], ["H", 0.1667, 0.1667, 0.2702], ["H", 0.3333, 0.5, 0.2702], ["H", 0.5, 0.8333, 0.2702], ["H", 0.5, 0.3333, 0.2702], ["H", 0.6667, 0.6667, 0.2702], ["H", 0.8333, 0.0, 0.2702], ["H", 0.6667, 0.1667, 0.2702], ["H", 0.8333, 0.5, 0.2702], ["H", 0.0, 0.8333, 0.2702], ["H", 0.0, 0.3333, 0.2702], ["O", 0.007, 0.0054, 0.9605], ["O", 0.7889, 0.8947, 0.8861], ["Hf", 0.4581, 0.7275, 0.8662], ["O", 0.9796, 0.074, 0.7261], ["O", 0.3912, 0.6567, 0.7261], ["O", 0.8599, 0.8376, 0.8197], ["Hf", 0.908, 0.6669, 0.8131], ["O", 0.3401, 0.5478, 0.8908], ["Hf", 0.6385, 0.4684, 0.9329], ["O", 0.1695, 0.337, 0.6675], ["O", 0.9628, 0.8168, 0.72], ["O", 0.5468, 0.651, 0.8353], ["O", 0.4026, 0.3843, 0.7821], ["Hf", 0.0127, 0.6917, 0.6983], ["O", 0.0517, 0.2287, 0.781], ["O", 0.2166, 0.0647, 0.8021], ["O", 0.6571, 0.6586, 0.7178], ["O", 0.2882, 0.2847, 0.9133], ["N", 0.0014, 0.8604, 0.9104], ["N", 0.7658, 0.2115, 0.8386], ["O", 0.0009, 0.5131, 0.9617], ["O", 0.1277, 0.4293, 0.8456], ["O", 0.6752, 0.3416, 0.962], ["Hf", 0.224, 0.1966, 0.7713], ["Hf", 0.9805, 0.9214, 0.8665], ["O", 0.3986, 0.8943, 0.7919], ["N", 0.0967, 0.7435, 0.7855], ["N", 0.9095, 0.5124, 0.8996], ["O", 0.4828, 0.4783, 0.9614], ["O", 0.6083, 0.92, 0.8394], ["Hf", 0.1855, 0.0674, 0.9298], ["O", 0.9983, 0.3362, 0.7176], ["O", 0.8324, 0.4988, 0.7156], ["Hf", 0.7581, 0.3765, 0.8633], ["O", 0.5439, 0.3608, 0.7265], ["O", 0.4954, 0.9918, 0.9633], ["O", 0.2948, 0.7319, 0.8461], ["O", 0.9942, 0.0052, 0.6682], ["O", 0.1504, 0.8192, 0.6665], ["Hf", 0.1959, 0.4971, 0.7023], ["O", 0.0068, 0.5019, 0.6673], ["O", 0.1801, 0.0938, 0.8747], ["O", 0.7173, 0.5228, 0.7856], ["O", 0.738, 0.5515, 0.8456], ["Hf", 0.4797, 0.5399, 0.7452], ["O", 0.5222, 0.884, 0.8986], ["Hf", 0.1007, 0.6149, 0.8664], ["Hf", 0.5447, 0.4632, 0.8225], ["Hf", 0.0419, 0.3993, 0.8026], ["O", 0.8332, 0.6668, 0.6668], ["Hf", 0.2579, 0.739, 0.7626], ["O", 0.5684, 0.6902, 0.7756], ["O", 0.502, 0.4985, 0.6655], ["O", 0.1641, 0.3423, 0.9645], ["Hf", 0.6538, 0.4963, 0.6909], ["O", 0.6987, 0.9458, 0.7223], ["N", 0.8225, 0.6546, 0.9569], ["N", 0.3245, 0.1556, 0.6716], ["O", 0.32, 0.1557, 0.9641], ["Hf", 0.8534, 0.1463, 0.7491], ["O", 0.7649, 0.2134, 0.8998], ["O", 0.3655, 0.3443, 0.8504], ["O", 0.9447, 0.5029, 0.8304], ["O", 0.6792, 0.8417, 0.9622], ["O", 0.4108, 0.0315, 0.8459], ["Hf", 0.4058, 0.1885, 0.8718], ["O", 0.9748, 0.1309, 0.862], ["Hf", 0.4505, 0.1326, 0.705], ["O", 0.1797, 0.8404, 0.9604], ["O", 0.0895, 0.365, 0.9099], ["Hf", 0.1759, 0.3055, 0.8732], ["Hf", 0.3094, 0.4757, 0.9351], ["O", 0.4025, 0.9314, 0.7233], ["Hf", 0.2362, 0.8952, 0.8188], ["N", 0.0596, 0.7821, 0.8488], ["Hf", 0.5036, 0.8465, 0.6993], ["Hf", 0.7106, 0.3693, 0.7575], ["Hf", 0.0091, 0.6862, 0.9309], ["Hf", 0.3802, 0.8834, 0.9283], ["O", 0.8324, 0.1677, 0.665], ["O", 0.8715, 0.3351, 0.7726], ["O", 0.3466, 0.0378, 0.9099], ["Hf", 0.7915, 0.8139, 0.9296], ["O", 0.1958, 0.7179, 0.9072], ["O", 0.4999, 0.9987, 0.6686], ["O", 0.6661, 0.8362, 0.6675], ["O", 0.2716, 0.373, 0.724], ["O", 0.3361, 0.6667, 0.6685], ["Hf", 0.9133, 0.3394, 0.9306], ["Hf", 0.5804, 0.0956, 0.8136], ["O", 0.2077, 0.5463, 0.7801], ["O", 0.5862, 0.3348, 0.8953], ["Hf", 0.7641, 0.0713, 0.8708], ["O", 0.6985, 0.2003, 0.725], ["N", 0.6534, 0.32, 0.669], ["Hf", 0.6801, 0.8352, 0.8064], ["O", 0.6342, 0.6313, 0.9122], ["O", 0.3405, 0.6616, 0.9597], ["O", 0.5635, 0.2867, 0.8359], ["O", 0.273, 0.1239, 0.7313], ["Hf", 0.1688, 0.1742, 0.6969], ["O", 0.5616, 0.2004, 0.7779], ["Hf", 0.8305, 0.8787, 0.7026], ["O", 0.7289, 0.0247, 0.7844], ["O", 0.1453, 0.6451, 0.7213], ["O", 0.8465, 0.188, 0.9625], ["Hf", 0.8317, 0.3186, 0.6908]]}, "definitions": "The barrier for holes is the channel's valence edge less the insulator's, and that for electrons is the insulator's conduction edge less the channel's. By our own rule, the glass's valence edge passes over one filled level for every 20 anions, which in oxides usually puts it 0.2 to 0.7 eV under the highest, and with nitrogen can put it further. Its conduction edge passes over up to as many empty levels that are spread over fewer than ten atoms.", "run_times": ["r²SCAN and HSE06 on the channel's crystal (8 atoms): 8 s on 16 vCPUs (Intel Xeon).", "melt, quench and vibrations of the glass with PET-MAD, 6 runs (99 atoms): 1,754 to 2,446 s each on 4 vCPUs (AMD EPYC).", "r²SCAN relaxation of the glass in the DFT code, 6 runs (99 atoms): 129 to 827 s each on 16 vCPUs (AMD EPYC, Intel Xeon).", "levels of the glass in the DFT code, once with HSE06 and twice with dielectric-dependent PBE0, 6 runs (99 atoms): 423 to 873 s each on 16 vCPUs (AMD EPYC, Intel Xeon).", "melt and quench of the insulator on the channel with PET-MAD, 10 runs (275 atoms): 788 to 2,543 s each on 16 vCPUs (AMD EPYC, Intel Xeon).", "r²SCAN relaxation of the stack in the DFT code, 10 runs (371 atoms): 254 to 537 s each on 16 vCPUs (AMD EPYC, Intel Xeon)."]}